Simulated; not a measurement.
{"formula": "CrMn2B6", "space_group": "Immm", "property": "Bader charges", "method": {"name": "r²SCAN, with Bader's analysis of the density", "program": "our DFT code", "known_error": "In our tests on over 100 crystals, our DFT code's and VASP's mean charges of an element differed by 0.01 e in the median, and by about 0.3 e at most, in perchlorates, where our DFT code's match a calculation with all the electrons."}, "notes": ["Sites are numbered by element in the order of the structure's list, and are given only where an element's atoms differ by 0.05 e or more.", "A Bader charge is not an oxidation state: in a salt it's usually smaller, and in an alloy it also counts how the atoms share the space.", "Our own script averages the atoms' charges, and gives any maximum of the density on a bond between two like atoms of a non-metal or metalloid to those atoms.", "Electrons between the atoms, as in an electride, count as an atom's unless the density has a maximum there.", "The remaining notes are on the crystal's structure and ground state.", "r²SCAN puts the magnetic metals Cr, Fe and Co too low in energy beside many of their compounds, so one that has been made can seem unstable, most of all where that element is among its competing phases."], "values": {"mean_charges_e": {"Cr": 0.94, "Mn": 0.52, "B": -0.33}, "charges_of_unlike_sites_e": {"B1": -0.52, "B2": -0.23}, "mean_basin_volumes_Å3": {"Cr": 8.2, "Mn": 8.0, "B": 7.0}}, "structure": {"cell": {"a": 2.766, "b": 4.92, "c": 9.7}, "sites": [["Cr", "2a", 0, 0, 0], ["Mn", "4j", 0.5, 0, 0.369], ["B", "4h", 0, 0.1792, 0.5], ["B", "8l", 0, 0.3195, 0.3222]], "relaxed_in": "r²SCAN", "starting_structure": "a calculated one from the Alexandria database"}, "ground_state": {"method": "r²SCAN", "program": "our DFT code", "energy_above_hull_meV_per_atom": 131, "magnetic_order": "none"}, "run_times": {"this_property": ["Our DFT code, r²SCAN single point with Bader charges (9 atoms, 1,296 k-points): 35 s on 4 vCPUs (Intel Xeon)."]}}